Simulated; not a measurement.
{"formula": "ZnSn(SO4)3", "space_group": "R3c", "property": "elastic stiffness", "method": {"name": "r²SCAN, from the stresses under small strains with the atoms relaxed, at 0 K", "program": "dft", "known_error": "In our tests of r²SCAN on semiconductors and insulators without moments, the bulk modulus was typically 6% from the measured one (167 crystals), and the shear modulus 4%, mostly too high (57)."}, "notes": ["The values leave out spin–orbit coupling.", "The remaining notes are on the crystal's structure and ground state.", "The gap in r²SCAN is typically 20 to 30% too narrow, by our tests."], "caution": "Some of these results are doubtful; see the notes after them.", "values": {"bulk_modulus_GPa": null, "shear_modulus_GPa": null, "young_modulus_GPa": null, "poisson_ratio": null, "elastically_stable": null, "elastic_constants_GPa": null, "density_g_per_cm3": 3.36}, "structure": {"cell": {"a": 8.651, "c": 21.581}, "sites": [["Zn", "6a", 0, 0, -0.0067], ["Sn", "6a", 0, 0, 0.21], ["S", "18b", -0.0027, 0.2907, 0.1023], ["O", "18b", 0.0138, 0.1872, 0.7705], ["O", "18b", -0.0103, 0.1891, 0.0482], ["O", "18b", 0.1477, 0.4526, 0.8277], ["O", "18b", 0.161, 0.4606, 0.1048]], "relaxed_in": "r²SCAN", "starting_structure": "a calculated one from the Materials Project"}, "ground_state": {"method": "r²SCAN", "program": "dft", "energy_above_hull_meV_per_atom": 0, "magnetic_order": "none"}, "notes_on_the_results": {"notes": ["A strain of about 1% moves atoms by up to 0.61 Å, too far for the stresses to be taken as linear in it, so there are no reliable elastic constants. The crystal is very soft along that motion, or unstable. Atoms of the site O2, counting that element's sites in the structure's order, move furthest, one of them roughly along [120], under the strain ε₃ = +1%, ε₄ = −1.5% (x along a and y in the plane of a and b).", "A linear fit to the stresses all the same gives, in GPa, C₁₁ = 86.4, C₁₂ = 9.0, C₁₃ = 38.1, C₃₃ = 55.9, C₄₄ = 17.7, C₁₄ = −2.6 (atoms relaxed under strains of about 1%, x along a and y in the plane of a and b). Hill's mean of those gives a bulk modulus of 44.3 GPa and a shear modulus of 21.2 GPa. These numbers may be far off, and don't count as results."]}, "run_times": {"this_property": ["r²SCAN relaxation in a fixed cell for the elastic constants, 4 runs (34 atoms, 50 k-points): from 54 s (7 steps) to 92 s (15 steps) on 16 vCPUs (AMD EPYC), summing to 5.5 min."]}}